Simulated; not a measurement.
{"material": "amorphous SiO₂/largely crystalline HfO₂ with an oxide layer of 75% Sc and 25% Ta", "family": "dipole layers between amorphous silica and largely crystalline hafnia", "design": {"dopant": "Ta", "codopant": "Sc", "share": 75}, "added_cations_1e14_per_cm2": {"Sc": 5.44, "Ta": 1.81}, "method": "Learned potentials made this structure. NEP89 quenched the two films, and PET-MAD relaxed them, and then, with every mass set to 25 u, melted the middle of the stack at 5000 K, held it at 3200 K for 4.5 ps, cooled it to 1400 K in 9 ps and then to 100 K, and relaxed it. r²SCAN at 500 eV (PAW, Γ point, dipole correction) then relaxed it for up to 12 steps, towards 0.12 eV/Å. Atoms tagged 0 stayed where the potentials put them, and those tagged 2 moved as one body. The undoped stacks' and crystalline oxides' values were calculated beforehand in the DFT code, with the same PAW files. A threshold shift is the vacuum step of a blank, which is the same stack with a layer of HfO₂, less this stack's.", "check_against_measurements": "This method missed its check: for six elements, differences between mean shifts were 0.32 V off, where 0.25 was allowed and predicting no change gives 0.44. That supports a large change's direction, and not its size. The other quantities are unchecked. Measured with Sc alone, in other stacks: −0.05 V for a whole film of its oxide, with fixed charge taken out (Adachi et al., ECS Transactions 11(4), 157, 2007).", "limits": "There is no silicon channel, gate metal or fixed charge, and the layer was put at the interface by hand. The potentials have no explicit long-range electrostatics. PET-MAD's energies favour large dipoles more than r²SCAN's do, so it probably exaggerates differences between layers. The slab's free faces can set its gap. The melt's height is fixed by an assumed volume for each oxide, which the added thickness mostly repeats.", "note": "This is one small glass. Its step scatters from glass to glass by 0.6 to 1.2 V, depending on the layer, so only the mean of many is a prediction. A state's shares are as the DFT code divides it among the atoms, and another division would give other shares.", "zero_of_the_shifts": "The blank only adds HfO₂ to HfO₂, which should shift nothing, yet its vacuum step lies 0.26 ± 0.05 V from that of the stack with no layer, for an unknown cause. So the zero of these shifts is unsure by about that much, and those from the blank were mostly more negative than the measured ones. This layer's mean shift is negative from the blank and positive from the stack with no layer, so the calculation doesn't show which way it moves a threshold.", "threshold_shift_of_all_cells_V": {"mean": -0.131, "standard_error": 0.081, "cells": 126, "mean_from_the_stack_with_no_layer": 0.129}, "r2SCAN": {"vacuum_step_hafnia_less_silica_eV": 0.166, "slab_gap_eV": 2.889, "highest_filled_state_shares": {"Si": 0.0, "O": 0.92, "Hf": 0.04, "Sc": 0.04, "Ta": 0.0}, "lowest_empty_state_shares": {"Si": 0.44, "O": 0.53, "Hf": 0.0, "Sc": 0.0, "Ta": 0.03}, "threshold_shift_V": -1.767, "largest_force_left_eV_per_angstrom": 0.108, "dopants": {"Sc": {"effective_coordination_number": 4.86, "oxygen_bond_angstrom": 2.061, "share_of_its_oxygens_on_Si": 0.24, "share_of_its_oxygens_on_Hf": 0.6}, "Ta": {"effective_coordination_number": 4.66, "oxygen_bond_angstrom": 1.93, "share_of_its_oxygens_on_Si": 0.36, "share_of_its_oxygens_on_Hf": 0.27}}, "Si_O_Si_bridges": 41, "oxygens_on_one_Si": 13, "O_O_bonds": 0}, "structure_from_the_learned_potentials": {"cell_angstrom": [10.5, 10.5, 29.0], "elements": "Si Si Si Si O Si O O O O O O O O Si O Si O O O O Si Si O Si O Si Si O Si O Si O O Si O O Si Si O Si O O O Si O Si O O O O O O O O Si O O O Si O O O O O O Si O O O Si O O O O Hf Hf Hf O O Hf O Hf O Hf O O Hf O O Hf Hf O O Hf Hf O O Hf Hf O O O O Hf O O Hf O Hf O O Hf O O O O O O O Hf O O O O Hf Hf O O O O O Hf Hf O O O O O O O O Hf Hf O Sc Ta O O Sc Ta O Sc O O O O Sc O O O O O Sc O Sc", "tags": "1011010101001010100110011001000000101001000111001101111100101101010111101222222221111221111221211111112211122121212122121112112122111222121222221111111111111111111111", "positions_angstrom": [[6.102, 0.505, 12.761], [0.029, 0.477, 6.297], [3.306, 10.207, 11.929], [1.348, 1.0, 9.933], [0.359, 4.674, 5.658], [0.441, 3.58, 11.102], [9.82, 3.483, 7.68], [5.973, 0.292, 9.168], [0.684, 6.24, 7.868], [4.416, 0.879, 12.497], [0.181, 1.954, 5.646], [3.672, 9.9, 7.949], [10.151, 7.24, 10.284], [10.15, 7.222, 5.669], [4.723, 3.847, 9.534], [7.643, 7.976, 5.747], [10.372, 6.027, 9.26], [6.54, 6.491, 7.545], [8.519, 3.264, 5.377], [5.921, 6.101, 14.134], [0.616, 7.324, 12.685], [5.299, 6.483, 8.557], [2.772, 0.63, 7.348], [2.605, 5.468, 18.085], [7.341, 1.044, 9.923], [7.267, 3.893, 7.599], [9.726, 9.904, 8.818], [9.612, 3.176, 15.496], [4.418, 3.445, 8.049], [9.18, 8.419, 6.174], [9.658, 9.838, 5.498], [4.358, 3.107, 6.478], [4.987, 6.878, 5.466], [2.139, 1.494, 8.576], [8.73, 4.557, 13.005], [1.559, 10.446, 6.506], [5.723, 3.664, 15.401], [0.732, 6.16, 6.238], [6.57, 6.749, 5.957], [5.275, 8.032, 9.102], [3.713, 6.039, 6.129], [9.44, 8.628, 7.793], [3.912, 6.239, 7.733], [4.247, 2.96, 10.676], [4.786, 9.614, 9.181], [1.786, 3.582, 12.004], [8.556, 4.02, 8.554], [9.779, 0.637, 7.742], [2.627, 9.349, 13.044], [8.717, 6.113, 12.468], [2.232, 6.563, 5.736], [0.32, 2.176, 10.302], [5.374, 5.3, 9.698], [8.688, 8.536, 12.122], [7.916, 2.608, 9.51], [9.74, 7.366, 11.895], [7.074, 5.351, 5.306], [8.817, 5.601, 8.877], [9.556, 3.724, 11.888], [9.993, 3.36, 6.069], [0.589, 4.787, 10.024], [2.283, 0.891, 11.292], [3.708, 4.437, 5.781], [0.62, 10.05, 9.664], [3.584, 1.677, 6.389], [9.495, 4.412, 14.41], [7.146, 3.866, 5.975], [9.836, 1.784, 14.736], [3.98, 9.591, 10.593], [8.473, 10.382, 9.73], [5.878, 4.481, 14.02], [5.812, 2.971, 5.744], [9.087, 3.36, 18.88], [0.854, 6.738, 23.641], [7.857, 6.738, 23.634], [4.357, 0.119, 22.163], [6.106, 2.784, 23.264], [7.856, 0.121, 22.165], [6.106, 4.254, 21.871], [9.608, 6.783, 21.678], [9.605, 2.784, 23.27], [2.471, 8.276, 17.796], [4.417, 9.241, 17.615], [4.335, 2.945, 19.897], [1.051, 9.66, 18.206], [6.107, 6.782, 21.678], [9.607, 4.255, 21.88], [4.347, 4.337, 18.434], [4.336, 0.435, 20.143], [5.845, 5.621, 17.834], [7.806, 9.752, 18.249], [7.857, 5.369, 22.161], [7.852, 3.932, 23.691], [9.862, 5.81, 17.89], [0.857, 5.371, 22.166], [7.764, 4.532, 17.87], [4.31, 5.604, 20.025], [8.029, 8.298, 19.735], [0.852, 4.386, 18.239], [2.713, 1.69, 19.569], [7.978, 5.891, 16.382], [5.967, 0.196, 18.218], [2.603, 1.535, 21.681], [2.605, 9.507, 21.88], [9.766, 1.692, 19.597], [0.966, 0.355, 19.993], [8.196, 3.102, 16.336], [0.854, 0.122, 22.166], [6.108, 1.532, 21.681], [5.913, 1.595, 19.622], [2.602, 6.786, 21.683], [0.999, 2.858, 19.573], [4.356, 5.37, 22.162], [4.545, 8.174, 16.019], [4.358, 6.736, 23.636], [10.037, 8.854, 14.889], [9.605, 9.506, 21.875], [4.357, 3.929, 23.689], [2.808, 0.282, 18.117], [6.107, 9.504, 21.874], [6.352, 1.718, 16.006], [7.854, 0.688, 19.93], [4.548, 0.828, 16.166], [0.856, 1.489, 23.641], [9.56, 8.416, 17.542], [9.606, 7.005, 19.556], [2.606, 2.783, 23.266], [9.723, 0.368, 18.071], [7.855, 9.18, 23.691], [0.853, 9.181, 23.692], [0.576, 6.676, 15.483], [0.815, 5.605, 20.033], [2.623, 7.021, 19.457], [2.605, 8.034, 23.268], [4.357, 9.178, 23.69], [0.856, 3.932, 23.694], [7.833, 5.63, 19.795], [7.856, 1.489, 23.64], [4.397, 8.099, 19.366], [4.355, 1.487, 23.635], [2.606, 4.256, 21.877], [9.606, 1.535, 21.684], [6.106, 8.032, 23.264], [9.605, 8.033, 23.264], [7.744, 7.893, 15.062], [6.182, 7.053, 19.508], [3.326, 2.684, 12.664], [6.076, 9.417, 12.829], [4.557, 3.986, 13.121], [6.128, 6.984, 16.085], [9.417, 7.224, 16.034], [6.504, 1.31, 14.071], [9.705, 0.139, 15.738], [2.71, 2.202, 14.274], [0.792, 8.148, 19.645], [1.189, 10.483, 16.254], [6.877, 1.138, 11.467], [7.172, 7.827, 13.201], [7.194, 4.069, 13.109], [6.194, 3.018, 18.107], [2.897, 2.91, 17.742], [0.341, 3.469, 16.524], [6.458, 8.262, 17.738], [2.678, 1.438, 16.243], [7.748, 0.219, 16.377], [1.296, 8.213, 14.244]]}, "structure_after_r2SCAN": {"cell_angstrom": [10.5, 10.5, 29.0], "elements": "Si Si Si Si O Si O O O O O O O O Si O Si O O O O Si Si O Si O Si Si O Si O Si O O Si O O Si Si O Si O O O Si O Si O O O O O O O O Si O O O Si O O O O O O Si O O O Si O O O O Hf Hf Hf O O Hf O Hf O Hf O O Hf O O Hf Hf O O Hf Hf O O Hf Hf O O O O Hf O O Hf O Hf O O Hf O O O O O O O Hf O O O O Hf Hf O O O O O Hf Hf O O O O O O O O Hf Hf O Sc Ta O O Sc Ta O Sc O O O O Sc O O O O O Sc O Sc", "tags": "1011010101001010100110011001000000101001000111001101111100101101010111101222222221111221111221211111112211122121212122121112112122111222121222221111111111111111111111", "positions_angstrom": [[6.225, 0.691, 12.768], [0.029, 0.477, 6.297], [3.484, 10.366, 11.898], [1.371, 1.02, 9.954], [0.359, 4.674, 5.658], [0.572, 3.653, 11.106], [9.82, 3.483, 7.68], [6.034, 0.34, 9.054], [0.684, 6.24, 7.868], [4.534, 1.064, 12.507], [0.181, 1.954, 5.646], [3.672, 9.9, 7.949], [10.212, 7.341, 10.172], [10.15, 7.222, 5.669], [4.83, 3.84, 9.504], [7.643, 7.976, 5.747], [10.376, 6.05, 9.25], [6.54, 6.491, 7.545], [8.519, 3.264, 5.377], [6.199, 6.393, 14.119], [0.812, 7.437, 12.526], [5.299, 6.483, 8.557], [2.772, 0.63, 7.348], [2.983, 5.993, 17.974], [7.369, 1.08, 9.871], [7.267, 3.893, 7.599], [9.726, 9.904, 8.818], [9.916, 3.59, 15.458], [4.418, 3.445, 8.049], [9.18, 8.419, 6.174], [9.658, 9.838, 5.498], [4.358, 3.107, 6.478], [4.987, 6.878, 5.466], [2.139, 1.494, 8.576], [8.92, 4.788, 12.969], [1.559, 10.446, 6.506], [5.928, 3.929, 15.35], [0.732, 6.16, 6.238], [6.57, 6.749, 5.957], [5.282, 8.052, 9.064], [3.713, 6.039, 6.129], [9.44, 8.628, 7.793], [3.912, 6.239, 7.733], [4.463, 2.927, 10.664], [4.85, 9.656, 9.135], [1.988, 3.706, 11.898], [8.556, 4.02, 8.554], [9.779, 0.637, 7.742], [2.914, 9.443, 13.013], [8.87, 6.301, 12.33], [2.232, 6.563, 5.736], [0.397, 2.235, 10.34], [5.415, 5.313, 9.688], [8.922, 8.746, 12.034], [7.958, 2.645, 9.488], [9.911, 7.527, 11.795], [7.074, 5.351, 5.306], [8.817, 5.601, 8.877], [9.715, 3.843, 11.925], [9.993, 3.36, 6.069], [0.637, 4.843, 10.004], [2.368, 0.91, 11.244], [3.708, 4.437, 5.781], [0.613, 10.088, 9.668], [3.584, 1.677, 6.389], [9.725, 4.801, 14.351], [7.146, 3.866, 5.975], [10.182, 2.225, 14.661], [4.177, 9.722, 10.594], [8.472, 10.393, 9.71], [6.092, 4.774, 13.992], [5.812, 2.971, 5.744], [9.504, 3.934, 18.805], [1.268, 7.343, 23.52], [8.272, 7.342, 23.513], [4.772, 0.724, 22.042], [6.521, 3.388, 23.143], [8.271, 0.725, 22.044], [6.521, 4.859, 21.75], [10.023, 7.387, 21.557], [10.02, 3.388, 23.149], [2.85, 8.811, 17.655], [4.792, 9.765, 17.408], [4.717, 3.524, 19.824], [1.439, 10.207, 18.119], [6.522, 7.386, 21.557], [10.022, 4.859, 21.759], [4.733, 4.879, 18.337], [4.782, 1.0, 19.996], [6.218, 6.183, 17.732], [8.209, 10.302, 18.13], [8.272, 5.973, 22.04], [8.267, 4.536, 23.57], [10.24, 6.396, 17.779], [1.271, 5.975, 22.045], [8.126, 5.029, 17.821], [4.715, 6.198, 19.9], [8.404, 8.872, 19.612], [1.209, 4.954, 18.126], [3.124, 2.252, 19.458], [8.34, 6.304, 16.286], [6.433, 0.892, 17.97], [3.018, 2.139, 21.56], [3.02, 10.112, 21.759], [10.169, 2.238, 19.479], [1.353, 0.934, 19.884], [8.499, 3.488, 16.297], [1.269, 0.726, 22.046], [6.523, 2.136, 21.56], [6.32, 2.18, 19.522], [3.017, 7.39, 21.562], [1.409, 3.406, 19.409], [4.771, 5.974, 22.041], [4.903, 8.583, 15.898], [4.773, 7.34, 23.515], [10.479, 9.187, 14.772], [10.02, 10.11, 21.754], [4.772, 4.533, 23.568], [3.186, 0.799, 18.052], [6.522, 10.108, 21.753], [6.697, 2.023, 15.956], [8.252, 1.243, 19.816], [4.865, 1.083, 16.056], [1.27, 2.093, 23.52], [9.918, 8.93, 17.414], [9.986, 7.582, 19.452], [3.021, 3.387, 23.146], [10.089, 0.897, 17.957], [8.27, 9.784, 23.57], [1.268, 9.785, 23.571], [0.878, 6.934, 15.397], [1.201, 6.169, 19.902], [3.024, 7.578, 19.328], [3.02, 8.638, 23.147], [4.772, 9.782, 23.569], [1.271, 4.536, 23.573], [8.229, 6.206, 19.684], [8.271, 2.093, 23.519], [4.772, 8.684, 19.24], [4.77, 2.091, 23.514], [3.021, 4.86, 21.756], [10.02, 2.139, 21.563], [6.521, 8.636, 23.143], [10.02, 8.637, 23.143], [8.125, 8.259, 14.935], [6.538, 7.634, 19.404], [3.578, 2.953, 12.626], [6.233, 9.608, 12.854], [4.773, 4.314, 13.03], [6.485, 7.439, 16.031], [9.778, 7.631, 15.974], [6.689, 1.57, 14.0], [10.119, 0.52, 15.575], [2.979, 2.533, 14.242], [1.183, 8.709, 19.537], [1.546, 11.014, 16.194], [6.913, 1.245, 11.396], [7.419, 8.067, 13.145], [7.392, 4.3, 13.098], [6.573, 3.635, 18.088], [3.366, 3.402, 17.62], [0.644, 3.964, 16.457], [6.812, 8.842, 17.608], [3.052, 1.892, 16.21], [8.168, 0.593, 16.174], [1.588, 8.31, 14.073]]}, "run_times": ["melt and quench of 2 cells with the learned potential PET-MAD, 64 runs (166 atoms): 2,144 to 5,477 s each on 4 vCPUs (AMD EPYC, Intel Xeon).", "r²SCAN relaxation, 127 runs (166 atoms): 121 to 1,001 s each on 16 vCPUs (AMD EPYC, Intel Xeon).", "HSE06 single point, 4 runs (166 atoms): 422 to 528 s each on 16 vCPUs (AMD EPYC)."]}